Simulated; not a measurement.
{"formula": "TiV4Cr", "space_group": "P4/mmm", "property": "Bader charges", "method": {"name": "r²SCAN, with Bader's analysis of the density", "program": "our DFT code", "known_error": "In our tests on over 100 crystals, our DFT code's and VASP's mean charges of an element differed by 0.01 e in the median, and by about 0.3 e at most, in perchlorates, where our DFT code's match a calculation with all the electrons."}, "notes": ["Sites are numbered by element in the order of the structure's list, and are given only where an element's atoms differ by 0.05 e or more.", "A range is over the atoms of one site, which the magnetic order or its distortion makes unlike.", "A Bader charge is not an oxidation state: in a salt it's usually smaller, and in an alloy it also counts how the atoms share the space.", "Our own script averages the atoms' charges, and gives any maximum of the density on a bond between two like atoms of a non-metal or metalloid to those atoms.", "Electrons between the atoms, as in an electride, count as an atom's unless the density has a maximum there.", "The remaining notes are on the crystal's structure and ground state.", "r²SCAN puts the magnetic metals Cr, Fe and Co too low in energy beside many of their compounds, so one that has been made can seem unstable, most of all where that element is among its competing phases.", "r²SCAN can give a metal moments that are too large, or that the real one lacks, and can choose the wrong order.", "r²SCAN's large moments on V made several metals' volumes over 5% too large in our tests."], "caution": "The crystal's structure or ground state is in some doubt; see the notes after the results.", "values": {"mean_charges_e": {"Ti": 0.75, "V": -0.05, "Cr": -0.54}, "charges_of_unlike_sites_e": {"V1": 0.25, "V2": -0.35, "Cr": {"from": -0.61, "to": -0.48}}, "mean_basin_volumes_Å3": {"Ti": 12.4, "V": 14.4, "Cr": 14.5}}, "structure": {"cell": {"a": 3.016, "c": 9.298}, "sites": [["Ti", "1a", 0, 0, 0], ["V", "2g", 0, 0, 0.3494], ["V", "2h", 0.5, 0.5, 0.181], ["Cr", "1d", 0.5, 0.5, 0.5]], "relaxed_in": "r²SCAN", "starting_structure": "a calculated one from the Alexandria database"}, "ground_state": {"method": "r²SCAN", "program": "our DFT code", "energy_above_hull_meV_per_atom": 35, "magnetic_order": "ferrimagnetic", "kind_of_order_is_decided_in_this_method": false}, "notes_on_the_results": {"notes": ["The remaining notes are on the crystal's structure and ground state.", "The crystal's relaxation began in space group C2/m with 6 atoms in the primitive cell, and ended within 0.03 Å of the higher symmetry of space group P4/mmm.", "The magnetic order is undecided, since the lowest states are too close to rank with confidence."]}, "run_times": {"this_property": ["Our DFT code, r²SCAN single point with Bader charges (12 atoms, 512 k-points, spin-polarised): 87 s on 16 vCPUs (AMD EPYC)."]}}